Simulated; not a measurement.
{"formula": "Mg8RhBi2", "space_group": "C2/m", "property": "plasma frequency and Fermi velocity", "method": {"name": "r²SCAN", "program": "The DFT code and BoltzTraP2 26.3.1", "known_error": "In our tests on 28 metals, its plasma frequencies missed the measured ones by 13% in the median and were mostly too high, most of all in the magnets Fe and FeSn, at 1.7 and 2.6 times the measured."}, "notes": ["BoltzTraP2 interpolated the bands from 684 irreducible k-points. The sums over the Fermi surface are at 300 K, without spin–orbit coupling. The plasma frequency is Drude's, unscreened. All electrons are taken to have one mean free path λ, which isn't calculated. Correlations that make electrons heavier are left out."], "structure": {"cell": {"a": 17.007, "b": 4.662, "c": 6.859, "beta": 112.62}, "sites": [["Mg", "4i", 0.0804, 0, 0.4149], ["Mg", "4i", 0.1417, 0, 0.9297], ["Mg", "4i", 0.3354, 0, 0.7617], ["Mg", "4i", 0.477, 0, 0.1865], ["Rh", "2a", 0, 0, 0], ["Bi", "4i", 0.3129, 0, 0.3093]], "relaxed_in": "r²SCAN", "starting_structure": "a calculated one from the Alexandria database"}, "values": {"plasma_frequency_eV": 3.61, "rms_fermi_velocity_1e5_m_per_s": 5.91, "resistivity_times_mean_free_path_1e-16_ohm_m2": 24.0, "lowest_plasma_frequency_eV": 3.32, "highest_plasma_frequency_eV": 3.81, "resistivity_times_mean_free_path_along_best_axis_1e-16_ohm_m2": 22.6, "resistivity_times_mean_free_path_along_worst_axis_1e-16_ohm_m2": 25.2}, "ground_state": {"method": "r²SCAN", "program": "dft", "energy_above_hull_meV_per_atom": 88, "magnetic_order": "none"}, "notes_on_the_results": {"notes": ["The plasma frequency is 3.81 eV at 9° from the normal to the bc plane, 3.67 along b and 3.32 at 9° from c, with a root mean square of 3.61. On their own k-mesh, these sums have 0.33 states per eV and atom at the Fermi level.", "The resistivity times λ is 22.6 × 10⁻¹⁶ Ω m² at 12° from the normal to the bc plane, 24.3 along b and 25.2 at 12° from c, with a harmonic mean of 24.0."]}, "run_times": {"this_property": ["r²SCAN single point with band energies, 5 runs (11 atoms, 200 k-points): from 9 s (bands at 94 k-points) to 28 s (bands at 684 k-points) on 16 vCPUs (AMD EPYC), summing to 86 s.", "BoltzTraP2, band interpolation and Boltzmann transport, 3 runs (11 atoms, 4 bands): from 4 s (94 irreducible k-points) to 5 s (684 irreducible k-points) on 4 vCPUs (AMD EPYC), summing to 14 s.", "Together these used 24 vCPU-minutes."]}}